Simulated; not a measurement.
{"material": "Hf0.5Zr0.5O2 with Nb on 12.5% of the cation sites and N on 6.25% of the anion sites, stress-free", "wanted": "its permittivity, stiffness and piezoelectric constants", "series": ["Hf0.5Zr0.5O2 with n Nb on cation sites and n N on anion sites, in a cell of 32 formula units, stress-free: the number n changes", "Fluorite oxides with 4 Nb on cation sites and 4 N on anion sites, in a cell of 32 formula units, stress-free: the host changes", "Hf0.5Zr0.5O2 with 4 X on cation sites and 4 N on anion sites, in a cell of 32 formula units, stress-free: the element X changes"], "method": "Plane-wave PAW DFT in our DFT code, at 0 K, in a neutral periodic cell of 32 formula units, Hf14Zr14Nb4O60N4, with a smooth cutoff centred at 570 eV (510 in HSE06). Structures were searched with the learned potential PET-MAD, and relaxed on the forces of r²SCAN+rVV10. The cations are in one fixed quasi-random arrangement. Vacancies and guest anions are on the lowest sites that a search of each stress-free phase found. The search for the tetragonal phase leans against forms in which Hf and Zr lose their eighth bond, so such a form can lie lower. The cell's edges are relaxed and its angles held, but for the monoclinic one. Values in r²SCAN, PBEsol, LDA and HSE06 are each relaxed again in that functional, on its own lattice. Gaps are between the last filled and the first empty level on four k-points that include Γ, after a search for lower electronic states. Optical permittivities and Born charges are by perturbation theory, on k-points that our DFT code refines. The ions' harmonic response, the stiffness and the Berry phases are by finite differences on the k-point (¼, ¼, ¼), and in HSE06 on those four points.", "definitions": "Permittivities are relative and at fixed strain, stiffnesses are at fixed field, and piezoelectric constants are the proper ones. All are those of one domain, with no part from moving walls, hopping defects or a change of phase. Axes 1, 2 and 3 are x, y and z, which lie along or near each cell's a, b and c. In the polar phase a is the long axis, and c points along the polarisation as counted from the fluorite structure. The tetragonal phase has a cell like the fluorite's, and its fourfold axis is that of its largest shift, which is usually a. d33f is along c, with the plane across it clamped. A mean is a third of the trace. The effective polar frequency is that at which one vibration with all the Born charges' strength would give the ions' part of the permittivity. The shifts are means along axis 3, for a field or a strain along it, and linearity is tested only there. Coordinations are Hoppe's effective ones.", "known_errors": ["Mean errors of r²SCAN+rVV10 against measurements at room temperature, with marks that were set beforehand: monoclinic and polar fluorites' static permittivity, 17% on 4 values (mark 25%); bulk yttria-stabilised zirconia's static permittivity, 21% on 4 values (mark 20%) and 44% on 1 change with doping, which misses; doped tetragonal and cubic films' static permittivity, 41% on 6 values (mark 25%), which misses; yttria-stabilised zirconia's optical permittivity, 9% on 1 value (mark 10%).", "For HfO2 and its alloys alone, the sizes were off by these amounts: static permittivity −31 to +145% (8 values).", "For ZrO2 and its alloys alone, the sizes were off by these amounts: static permittivity −11 to +27% (6 values); optical permittivity +9% (1 value).", "Laboratories differ by up to about half on these permittivities. Stiffnesses, piezoelectric constants, strained films and uncompensated vacancies weren't checked against measurements.", "Against denser k-meshes, in one or two doped cells, the semilocal permittivities, stiffnesses and e33 moved by 0.2% at most, and the shears' e by under 2%, but the one k-point splits tetragonal HfO2's two equal principal values by up to 6%.", "In 16 polar cells VASP, along our DFT code's patterns of shifts, differed on average by 2.9% in the ions' part of ε33, 3.7% in e33 and 0.6% in C33.", "In 3 doped hafnias, the standard deviation between two or three quasi-random arrangements was 0 to 2% in the monoclinic phase's mean static permittivity, 1 to 5% in the polar one's, 18 to 39% in the tetragonal one's and 7 to 43% in e33.", "In 5 doped zirconias, the standard deviation between two or three quasi-random arrangements was 0 to 1% in the monoclinic phase's mean static permittivity, 1 to 10% in the polar one's, 2 to 7% in the tetragonal one's and 3 to 32% in e33."], "doubts": ["Some of these results are doubtful; see the notes after them."], "phases": {"polar orthorhombic (Pca2₁)": {"mean_static_permittivity": {"r²SCAN+rVV10": 25.5, "r²SCAN": 26.4, "PBEsol": 26.9, "LDA": 25.1, "HSE06": 25.5}, "static_permittivity_11_22_33": {"r²SCAN+rVV10": [21.9, 27.1, 27.5], "r²SCAN": [22.2, 28.4, 28.7], "PBEsol": [23.3, 29.2, 28.1], "LDA": [22.1, 27.2, 25.9], "HSE06": [21.3, 27.3, 28.0]}, "mean_optical_permittivity": {"r²SCAN+rVV10": 5.35, "r²SCAN": 5.32, "PBEsol": 5.85, "LDA": 5.85, "HSE06": 4.93}, "e33_C_per_m2": {"r²SCAN+rVV10": -1.39, "r²SCAN": -1.29, "PBEsol": -1.29, "LDA": -1.43, "HSE06": -1.31}, "e31_C_per_m2": {"r²SCAN+rVV10": -2.06, "r²SCAN": -2.44, "PBEsol": -1.89, "LDA": -1.46, "HSE06": -2.53}, "e32_C_per_m2": {"r²SCAN+rVV10": -1.84, "r²SCAN": -1.9, "PBEsol": -1.71, "LDA": -1.58, "HSE06": -1.86}, "e15_C_per_m2": {"r²SCAN+rVV10": -0.37, "r²SCAN": -0.45, "PBEsol": -0.37, "LDA": -0.28, "HSE06": -0.46}, "e24_C_per_m2": {"r²SCAN+rVV10": 0.77, "r²SCAN": 0.78, "PBEsol": 0.81, "LDA": 0.8, "HSE06": 0.7}, "d33_pm_per_V": {"r²SCAN+rVV10": -1.5, "r²SCAN": -0.9, "PBEsol": -1.4, "LDA": -2.1, "HSE06": -1.0}, "d31_pm_per_V": {"r²SCAN+rVV10": -3.9, "r²SCAN": -5.6, "PBEsol": -3.6, "LDA": -1.9, "HSE06": -6.1}, "d32_pm_per_V": {"r²SCAN+rVV10": -2.7, "r²SCAN": -2.6, "PBEsol": -2.6, "LDA": -2.3, "HSE06": -2.3}, "d15_pm_per_V": {"r²SCAN+rVV10": -4.0, "r²SCAN": -5.2, "PBEsol": -4.3, "LDA": -2.9, "HSE06": -5.5}, "d24_pm_per_V": {"r²SCAN+rVV10": 8.5, "r²SCAN": 8.8, "PBEsol": 9.6, "LDA": 9.0, "HSE06": 7.6}, "d33f_pm_per_V": {"r²SCAN+rVV10": -3.46, "r²SCAN": -3.2, "PBEsol": -3.34, "LDA": -3.57, "HSE06": -3.18}, "C11_C22_C33_GPa": {"r²SCAN+rVV10": [386, 405, 402], "r²SCAN": [357, 402, 402], "PBEsol": [376, 389, 386], "LDA": [418, 411, 402], "HSE06": [352, 414, 413]}, "C23_C13_C12_GPa": {"r²SCAN+rVV10": [135, 112, 144], "r²SCAN": [132, 102, 131], "PBEsol": [133, 114, 144], "LDA": [143, 133, 167], "HSE06": [134, 98, 128]}, "C44_C55_C66_GPa": {"r²SCAN+rVV10": [91, 92, 130], "r²SCAN": [89, 86, 124], "PBEsol": [84, 87, 124], "LDA": [90, 96, 135], "HSE06": [93, 85, 124]}, "Hill_bulk_and_shear_moduli_GPa": {"r²SCAN+rVV10": [219, 114], "r²SCAN": [209, 111], "PBEsol": [215, 108], "LDA": [235, 115], "HSE06": [210, 112]}, "gap_eV": {"r²SCAN+rVV10": 3.01, "r²SCAN": 3.03, "PBEsol": 2.66, "LDA": 2.66, "HSE06": 4.0}, "lattice_constants_A": {"r²SCAN+rVV10": [5.242, 5.018, 5.056], "r²SCAN": [5.259, 5.03, 5.071], "PBEsol": [5.232, 5.012, 5.048], "LDA": [5.186, 4.976, 5.007], "HSE06": [5.248, 5.023, 5.062]}, "what_explains_them_in_r²SCAN+rVV10": {"volume_per_cation_site_A3": 33.25, "density_g_per_cm3": 8.058, "by_element": {"Nb": {"coordination": 6.5, "bond_A": 2.068, "bader_charge_e": 2.76, "mean_born_charge_e": 6.09, "shift_against_O_pm_per_MV_per_cm": 1.03, "shift_against_O_pm_per_percent_of_strain": -0.93}, "Hf": {"coordination": 6.8, "bond_A": 2.132, "bader_charge_e": 2.72, "mean_born_charge_e": 5.29, "shift_against_O_pm_per_MV_per_cm": 0.82, "shift_against_O_pm_per_percent_of_strain": -1.05}, "Zr": {"coordination": 6.7, "bond_A": 2.147, "bader_charge_e": 2.68, "mean_born_charge_e": 5.42, "shift_against_O_pm_per_MV_per_cm": 0.89, "shift_against_O_pm_per_percent_of_strain": -1.07}, "O": {"coordination": 3.4, "bond_A": 2.13, "bader_charge_e": -1.34, "mean_born_charge_e": -2.69}, "N": {"coordination": 3.6, "bond_A": 2.094, "bader_charge_e": -1.55, "mean_born_charge_e": -3.23, "shift_against_O_pm_per_MV_per_cm": 0.41, "shift_against_O_pm_per_percent_of_strain": -0.58}}, "largest_shear_stress_that_the_held_shape_leaves_GPa": 0.3, "anions'_mean_polar_shift_A": 0.287, "vacancies'_and_guest_anions'_sites": [{"what": "N", "bonded_sites": ["Hf", "Hf", "Nb", "Nb"], "nearest_dopant_A": 2.1}, {"what": "N", "bonded_sites": ["Hf", "Nb", "Nb", "Zr"], "nearest_dopant_A": 2.1}, {"what": "N", "bonded_sites": ["Nb", "Nb", "Zr", "Zr"], "nearest_dopant_A": 2.2}, {"what": "N", "bonded_sites": ["Hf", "Nb", "Zr", "Zr"], "nearest_dopant_A": 2.1}], "effective_polar_frequency_per_cm": 308, "ions'_part_of_the_permittivity_33": {"linear": 22.3, "between fields of ±1 MV/cm": 22.3}, "with_the_ions_clamped": {"e33_C_per_m2": 0.64, "C33_GPa": 447}, "ions'_part_of_e33_C_per_m2": {"linear": -2.03, "between strains of ±0.5%": -2.03}}}, "tetragonal (P4₂/nmc)": {"mean_static_permittivity": {"r²SCAN+rVV10": 59.0, "r²SCAN": 56.7, "PBEsol": 37.1, "LDA": 58.7, "HSE06": 46.6}, "static_permittivity's_principal_values": {"r²SCAN+rVV10": [19.1, 72.7, 85.2], "r²SCAN": [19.0, 68.3, 82.8], "PBEsol": [20.4, 43.4, 47.5], "LDA": [19.7, 58.9, 97.7], "HSE06": [19.2, 53.6, 67.0]}, "mean_optical_permittivity": {"r²SCAN+rVV10": 5.28, "r²SCAN": 5.24, "PBEsol": 5.75, "LDA": 5.83, "HSE06": 4.88}, "Hill_bulk_and_shear_moduli_GPa": {"r²SCAN+rVV10": [183, 44]}, "gap_eV": {"r²SCAN+rVV10": 3.44, "r²SCAN": 3.51, "PBEsol": 2.94, "LDA": 3.0, "HSE06": 4.57}, "lattice_constants_A": {"r²SCAN+rVV10": [5.218, 5.063, 5.063], "r²SCAN": [5.246, 5.076, 5.074], "PBEsol": [5.201, 5.056, 5.068], "LDA": [5.127, 5.012, 5.014], "HSE06": [5.232, 5.068, 5.066]}, "share_of_Hf_and_Zr_with_eight_bonds_of_those_that_vacancies_allow": {"r²SCAN+rVV10": 0.82, "r²SCAN": 0.79, "PBEsol": 0.61, "LDA": 1.0, "HSE06": 0.64}, "what_explains_them_in_r²SCAN+rVV10": {"volume_per_cation_site_A3": 33.44, "density_g_per_cm3": 8.013, "by_element": {"Nb": {"coordination": 4.6, "bond_A": 1.96, "bader_charge_e": 2.72, "mean_born_charge_e": 5.88, "shift_against_O_pm_per_MV_per_cm": 1.9}, "Hf": {"coordination": 6.4, "bond_A": 2.132, "bader_charge_e": 2.73, "mean_born_charge_e": 5.42, "shift_against_O_pm_per_MV_per_cm": 2.97}, "Zr": {"coordination": 6.6, "bond_A": 2.151, "bader_charge_e": 2.69, "mean_born_charge_e": 5.43, "shift_against_O_pm_per_MV_per_cm": 2.76}, "O": {"coordination": 3.1, "bond_A": 2.122, "bader_charge_e": -1.34, "mean_born_charge_e": -2.71}, "N": {"coordination": 2.5, "bond_A": 2.011, "bader_charge_e": -1.55, "mean_born_charge_e": -3.16, "shift_against_O_pm_per_MV_per_cm": 0.11}}, "largest_shear_stress_that_the_held_shape_leaves_GPa": 0.7, "anions'_mean_tetragonal_shift_along_a_b_c_A": [0.31, 0.0, 0.03], "vacancies'_and_guest_anions'_sites": [{"what": "N", "bonded_sites": ["Hf", "Hf", "Nb", "Zr"], "nearest_dopant_A": 2.1}, {"what": "N", "bonded_sites": ["Hf", "Nb", "Nb", "Zr"], "nearest_dopant_A": 2.1}, {"what": "N", "bonded_sites": ["Hf", "Nb", "Zr", "Zr"], "nearest_dopant_A": 2.1}, {"what": "N", "bonded_sites": ["Hf", "Nb", "Zr", "Zr"], "nearest_dopant_A": 2.1}], "effective_polar_frequency_per_cm": 189, "ions'_part_of_the_permittivity_33": {"linear": 68.2, "between fields of ±1 MV/cm": 66.5}}}, "monoclinic (P2₁/c)": {"mean_static_permittivity": {"r²SCAN+rVV10": 20.7, "r²SCAN": 21.2, "PBEsol": 21.7, "LDA": 20.5, "HSE06": 20.4}, "static_permittivity's_principal_values": {"r²SCAN+rVV10": [16.4, 22.3, 23.5], "r²SCAN": [16.7, 22.8, 24.0], "PBEsol": [17.2, 23.4, 24.5], "LDA": [16.3, 22.1, 23.0], "HSE06": [16.4, 21.7, 23.1]}, "mean_optical_permittivity": {"r²SCAN+rVV10": 5.18, "r²SCAN": 5.15, "PBEsol": 5.64, "LDA": 5.64, "HSE06": 4.77}, "Hill_bulk_and_shear_moduli_GPa": {"r²SCAN+rVV10": [199, 100]}, "gap_eV": {"r²SCAN+rVV10": 3.15, "r²SCAN": 3.15, "PBEsol": 2.77, "LDA": 2.77, "HSE06": 4.13}, "lattice_constants_A": {"r²SCAN+rVV10": [5.279, 5.094, 5.181], "r²SCAN": [5.308, 5.114, 5.18], "PBEsol": [5.278, 5.093, 5.17], "LDA": [5.229, 5.052, 5.136], "HSE06": [5.302, 5.115, 5.163]}, "what_explains_them_in_r²SCAN+rVV10": {"angles_deg": [90.0, 90.0, 99.3], "volume_per_cation_site_A3": 34.37, "density_g_per_cm3": 7.796, "by_element": {"Nb": {"coordination": 6.5, "bond_A": 2.07, "bader_charge_e": 2.76, "mean_born_charge_e": 6.06, "shift_against_O_pm_per_MV_per_cm": 0.84}, "Hf": {"coordination": 6.7, "bond_A": 2.128, "bader_charge_e": 2.71, "mean_born_charge_e": 5.27, "shift_against_O_pm_per_MV_per_cm": 0.54}, "Zr": {"coordination": 6.7, "bond_A": 2.14, "bader_charge_e": 2.67, "mean_born_charge_e": 5.33, "shift_against_O_pm_per_MV_per_cm": 0.58}, "O": {"coordination": 3.4, "bond_A": 2.126, "bader_charge_e": -1.34, "mean_born_charge_e": -2.66}, "N": {"coordination": 3.6, "bond_A": 2.112, "bader_charge_e": -1.57, "mean_born_charge_e": -3.19, "shift_against_O_pm_per_MV_per_cm": 0.05}}, "vacancies'_and_guest_anions'_sites": [{"what": "N", "bonded_sites": ["Hf", "Nb", "Zr", "Zr"], "nearest_dopant_A": 2.1}, {"what": "N", "bonded_sites": ["Hf", "Hf", "Nb", "Nb"], "nearest_dopant_A": 2.1}, {"what": "N", "bonded_sites": ["Hf", "Nb", "Nb", "Zr"], "nearest_dopant_A": 2.1}, {"what": "N", "bonded_sites": ["Nb", "Nb", "Zr", "Zr"], "nearest_dopant_A": 2.2}], "effective_polar_frequency_per_cm": 346, "ions'_part_of_the_permittivity_33": {"linear": 17.7, "between fields of ±1 MV/cm": 17.7}}}}, "changes": {"from": "Hf0.5Zr0.5O2, stress-free", "the polar phase's mean static permittivity": {"r²SCAN+rVV10": 2.6, "r²SCAN": 2.8, "PBEsol": 2.7, "LDA": 2.4, "HSE06": 2.8, "methods_agree_on_the_sign": "yes"}, "the polar phase's e33, in C/m²": {"r²SCAN+rVV10": 0.13, "r²SCAN": 0.08, "PBEsol": 0.15, "LDA": 0.18, "HSE06": 0.04, "methods_agree_on_the_sign": "yes"}, "the polar phase's d33 with its plane clamped, in pm/V": {"r²SCAN+rVV10": 0.42, "r²SCAN": 0.28, "PBEsol": 0.48, "LDA": 0.59, "HSE06": 0.14, "methods_agree_on_the_sign": "yes"}, "the tetragonal phase's mean static permittivity": {"r²SCAN+rVV10": -1.2, "r²SCAN": -20.6, "PBEsol": -26.3, "LDA": 12.5, "HSE06": -16.3, "methods_agree_on_the_sign": "no"}, "the monoclinic phase's mean static permittivity": {"r²SCAN+rVV10": 2.2, "r²SCAN": 2.4, "PBEsol": 2.3, "LDA": 2.0, "HSE06": 2.3, "methods_agree_on_the_sign": "yes"}}, "r²SCAN+rVV10_structure_of_the_polar_phase": {"cell_A": [[10.484, 0.0, 0.0], [0.0, 10.037, 0.0], [0.0, 0.0, 10.113]], "fractional_positions": {"Nb": "0.9900 0.9844 0.9953; 0.7599 0.4852 0.7475; 0.4887 0.4803 0.4993; 0.5131 0.2696 0.2601", "Hf": "0.9836 0.9909 0.4997; 0.0178 0.7592 0.2527; 0.9851 0.4922 0.5013; 0.0157 0.2571 0.7480; 0.7341 0.7566 0.4968; 0.7320 0.2645 0.5023; 0.5126 0.7553 0.7453; 0.5161 0.7593 0.2498; 0.4824 0.4922 0.0014; 0.5180 0.2618 0.7531; 0.2676 0.9926 0.2493; 0.2326 0.7614 0.0007; 0.2361 0.7578 0.4984; 0.2345 0.2561 0.9965", "Zr": "0.0146 0.7598 0.7497; 0.9843 0.4930 0.9979; 0.0154 0.2588 0.2512; 0.7633 0.9929 0.7480; 0.7651 0.9952 0.2490; 0.7343 0.7574 0.9997; 0.7657 0.4913 0.2526; 0.7321 0.2566 0.0051; 0.4856 0.9930 0.9984; 0.4858 0.9929 0.5009; 0.2639 0.9898 0.7512; 0.2653 0.4931 0.7490; 0.2680 0.4902 0.2514; 0.2366 0.2596 0.4985", "O": "0.8626 0.8580 0.8736; 0.8830 0.8557 0.6222; 0.8666 0.8547 0.3723; 0.8913 0.8571 0.1194; 0.9316 0.5879 0.8169; 0.8161 0.5901 0.5736; 0.9341 0.5910 0.3232; 0.8156 0.5891 0.0684; 0.8583 0.3579 0.8693; 0.8834 0.3585 0.6263; 0.8688 0.3542 0.3764; 0.8839 0.3541 0.1227; 0.9325 0.0915 0.8251; 0.8165 0.0914 0.5701; 0.9331 0.0895 0.3200; 0.8159 0.0863 0.0671; 0.6134 0.8858 0.8712; 0.6336 0.8879 0.6229; 0.6165 0.8962 0.3732; 0.6360 0.8932 0.1228; 0.6857 0.6496 0.8102; 0.5615 0.6563 0.5568; 0.6870 0.6652 0.3141; 0.5661 0.6599 0.0680; 0.6176 0.3961 0.8801; 0.6293 0.3939 0.1291; 0.6792 0.1568 0.8266; 0.5696 0.1583 0.5765; 0.6798 0.1644 0.3188; 0.5634 0.1612 0.0766; 0.3663 0.8508 0.8729; 0.3839 0.8532 0.6233; 0.3674 0.8595 0.3732; 0.3841 0.8555 0.1241; 0.4357 0.5878 0.8191; 0.3188 0.5873 0.5674; 0.4355 0.5935 0.3222; 0.3166 0.5883 0.0670; 0.3662 0.3548 0.8758; 0.3872 0.3558 0.6253; 0.3874 0.3516 0.1252; 0.4334 0.0894 0.8186; 0.3165 0.0883 0.5652; 0.4376 0.0972 0.3154; 0.3136 0.0874 0.0666; 0.1341 0.8933 0.6229; 0.1173 0.8958 0.3759; 0.1336 0.8951 0.1296; 0.1828 0.6587 0.8223; 0.0696 0.6595 0.5678; 0.1852 0.6626 0.3193; 0.0677 0.6574 0.0742; 0.1130 0.3912 0.8741; 0.1330 0.3945 0.6242; 0.1155 0.3961 0.3745; 0.1356 0.3857 0.1230; 0.1855 0.1645 0.8137; 0.0639 0.1596 0.5697; 0.1831 0.1598 0.3157; 0.0630 0.1483 0.0614", "N": "0.6344 0.4037 0.6308; 0.6132 0.3967 0.3773; 0.3737 0.3554 0.3748; 0.1102 0.8991 0.8805"}}, "notes_on_the_results": {"doubts": ["In r²SCAN, PBEsol and HSE06 the tetragonal cell has distorted with the cell's own period, and only 61 to 79% of the Hf and Zr that could have eight bonds keep them. That can halve its permittivity. The other methods are in a less distorted form."]}, "run_times": ["one phase's search with PET-MAD, and its r²SCAN+rVV10 relaxations in our DFT code, 6 runs (96 atoms): 680 to 4,886 s each on 8 vCPUs (AMD EPYC).", "r²SCAN+rVV10 relaxations and responses to fields and strains, for 3 phases, in our DFT code (96 atoms): 2,484 s on 16 vCPUs (AMD EPYC).", "the phases relaxed again in r²SCAN, in our DFT code, with steps from PET-MAD (96 atoms): 190 s on 8 vCPUs (AMD EPYC).", "r²SCAN relaxations and responses to fields and strains, for 3 phases, in our DFT code (96 atoms): 1,651 s on 16 vCPUs (AMD EPYC).", "the phases relaxed again in PBEsol, in our DFT code, with steps from PET-MAD (96 atoms): 168 s on 8 vCPUs (AMD EPYC).", "PBEsol relaxations and responses to fields and strains, for 3 phases, in our DFT code (96 atoms): 1,232 s on 16 vCPUs (AMD EPYC).", "the phases relaxed again in LDA, in our DFT code, with steps from PET-MAD (96 atoms): 163 s on 8 vCPUs (AMD EPYC).", "LDA relaxations and responses to fields and strains, for 3 phases, in our DFT code (96 atoms): 764 s on 16 vCPUs (AMD EPYC).", "HSE06 relaxations and responses to fields and strains, for 3 phases, in our DFT code (96 atoms): 431 s on one H200."]}